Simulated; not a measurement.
{"formula": "Ag2CuRhF6", "space_group": "P2_1/c", "property": "Bader charges", "method": {"name": "r²SCAN, with Bader's analysis of the density", "program": "our DFT code", "known_error": "In our tests on over 100 crystals, our DFT code's and VASP's mean charges of an element differed by 0.01 e in the median, and by about 0.3 e at most, in perchlorates, where our DFT code's match a calculation with all the electrons."}, "notes": ["A Bader charge is not an oxidation state: in a salt it's usually smaller, and in an alloy it also counts how the atoms share the space.", "Our own script averages the atoms' charges, and gives any maximum of the density on a bond between two like atoms of a non-metal or metalloid to those atoms.", "The remaining notes are on the crystal's structure and ground state.", "r²SCAN puts Cu's and Ag's filled d levels too high, so such a compound's gap is typically 1 to 2 eV too narrow, and can close."], "structure": {"cell": {"a": 5.7, "b": 5.65, "c": 9.772, "beta": 125.39}, "sites": [["Ag", "4e", 0.2386, 0.0431, 0.7483], ["Cu", "2a", 0, 0, 0], ["Rh", "2d", 0.5, 0, 0.5], ["F", "4e", 0.1694, 0.2041, 0.4561], ["F", "4e", 0.2507, 0.7121, 0.4531], ["F", "4e", 0.3422, 0.0126, 0.2531]], "relaxed_in": "r²SCAN", "starting_structure": "a calculated one from the Alexandria database"}, "values": {"mean_charges_e": {"Ag": 0.81, "Cu": 1.08, "Rh": 1.49, "F": -0.7}, "mean_basin_volumes_Å3": {"Ag": 18.1, "Cu": 9.9, "Rh": 12.2, "F": 11.7}}, "ground_state": {"method": "r²SCAN", "program": "our DFT code", "energy_above_hull_meV_per_atom": 68, "magnetic_order": "none"}, "run_times": {"this_property": ["Our DFT code, r²SCAN single point with Bader charges (20 atoms, 150 k-points): 16 s on 16 vCPUs (AMD EPYC)."]}}